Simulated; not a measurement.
{"formula": "Mg2Au4ZnIn", "space_group": "R-3m", "property": "relaxed structure and formation energy", "method": {"name": "r²SCAN", "program": "dft", "known_error": "On alloys and other crystals with few anions or none in our tests, it missed measured formation enthalpies by 0.05 eV per atom and volumes by 1.5% on average. Its competing phases and elements may have used any of our builds. Put on one zero, their energies agreed within 0.13 meV per atom in nine of ten, but about one magnetic run in fifty ended in another state."}, "notes": ["A learned potential took the relaxation's first steps, and DFT finished it. No distortion of lower symmetry was looked for, except any that an order of spins or orbitals brings, so the crystal may be unstable against one.", "The values with spin–orbit coupling rest on a further run, with no atom moved. All the others leave it out.", "The hull is built from a list of measured and predicted phases of these elements, in the same method. Most of those were relaxed by a learned potential and then loosely by DFT, which in a few left the potential's cell as it was.", "In our tests the cohesive energies of 22 transition metals missed by 0.4 eV per atom on average, and a compound carries its elements' errors in proportion.", "The states at the Fermi level are averaged over about 0.1 eV.", "A label such as Au1 counts that element's sites, in the structure's order.", "Our list of phases has no other structure of this formula, so none was compared."], "structure": {"cell": {"a": 4.61, "c": 22.893}, "sites": [["Mg", "6c", 0, 0, 0.2506], ["Au", "6c", 0, 0, 0.118], ["Au", "6c", 0, 0, 0.3705], ["Zn", "3a", 0, 0, 0], ["In", "3b", 0, 0, 0.5]], "relaxed_in": "r²SCAN", "before_relaxation": {"source": "a calculated one from the Alexandria database", "space_group": "R-3m", "cell": {"a": 4.662, "c": 23.197}, "sites": [["Mg", "6c", 0, 0, 0.2505], ["Au", "6c", 0, 0, 0.1187], ["Au", "6c", 0, 0, 0.3698], ["Zn", "3a", 0, 0, 0], ["In", "3b", 0, 0, 0.5]]}}, "values": {"formation_energy_eV_per_atom": -0.416, "energy_above_hull_meV_per_atom": 24, "cohesive_energy_eV_per_atom": 3.04, "band_gap_eV": 0.0, "states_at_fermi_level_per_eV_per_atom": 0.27, "unenhanced_sommerfeld_coefficient_mJ_per_K2_per_mol_of_atoms": 0.63, "density_g_per_cm3": 12.02, "volume_Å3_per_atom": 17.56, "magnetic_order": "none", "formation_energy_with_spin_orbit_eV_per_atom": -0.419, "band_gap_with_spin_orbit_eV": 0.0, "states_at_fermi_level_with_spin_orbit_per_eV_per_atom": 0.27, "dimensions_of_bonding": 3, "is_polar": false, "nearest_neighbours_Å": {"Au–Zn": 2.7, "Mg–Au": 2.75, "Au–In": 2.89}, "neighbours": {"Mg": "8 Au at 2.75 to 3.04 Å, 3 Zn at 3.27 Å and 3 In at 3.28 Å", "Au1": "1 Zn at 2.70 Å, 4 Mg (3 at 2.78 and 1 at 3.04 Å), 3 In at 2.89 Å and 3 Au at 3.24 Å", "Au2": "4 Mg (1 at 2.75 and 3 at 2.86 Å), 3 Zn at 2.79 Å, 1 In at 2.96 Å and 6 Au (3 at 3.16 and 3 at 3.24 Å)", "Zn": "8 Au (2 at 2.70 and 6 at 2.79 Å) and 6 Mg at 3.27 Å", "In": "8 Au (6 at 2.89 and 2 at 2.96 Å) and 6 Mg at 3.28 Å"}, "lowest_mixture_of_other_formulas": [{"formula": "MgAu2Zn", "space_group": "P6_3/mmc", "share_of_atoms": 0.5, "formation_energy_eV_per_atom": -0.431, "structure_is_from": "OQMD"}, {"formula": "Mg2Au3", "space_group": "I4/mmm", "share_of_atoms": 0.312, "formation_energy_eV_per_atom": -0.533, "structure_is_from": "Alexandria"}, {"formula": "AuIn2", "space_group": "Fm-3m", "share_of_atoms": 0.188, "formation_energy_eV_per_atom": -0.312, "structure_is_from": "the Materials Project"}], "energy_above_that_mixture_meV_per_atom": 24}, "notes_on_the_results": {"notes": ["The formation energy is relative to hcp Mg, fcc Au, hcp Zn and tetragonal In.", "No lower state came from starting with parallel spins."]}, "run_times": {"relaxation_and_ground_state": ["The learned potential PET-MAD, first guess at the structure, which DFT may not use (8 atoms): 16 s on 4 vCPUs (AMD EPYC).", "r²SCAN single point, 5 runs (8 atoms): from 8 s (64 k-points, spin-polarised) to 20 s (784 k-points) on 4 vCPUs (AMD EPYC), summing to 61 s.", "r²SCAN relaxation (8 atoms, 256 k-points, 5 steps): 14 s on 4 vCPUs (AMD EPYC).", "r²SCAN single point with band energies (8 atoms, 392 k-points, bands at 154 k-points): 26 s on 4 vCPUs (AMD EPYC).", "r²SCAN single point with density of states (8 atoms, 196 k-points, 1,568-point k-mesh for the density of states): 11 s on 4 vCPUs (AMD EPYC).", "r²SCAN+SOC single point with density of states (8 atoms, 196 k-points, 1,568-point k-mesh for the density of states): 14 s on 16 vCPUs (AMD EPYC).", "Together these used 12 vCPU-minutes."]}}